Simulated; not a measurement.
{"material": "ZrO2 with Ce on 6.25% of the cation sites, as a (001) film at -1% biaxial strain", "series": ["Fluorite oxides with 2 Ce on cation sites, in a cell of 32 formula units, as a (001) film at -1% strain: the host changes", "ZrO2 with 2 X on cation sites, in a cell of 32 formula units, as a (001) film at -1% strain: the element X changes", "ZrO2 with 2 Ce on cation sites, in a cell of 32 formula units, as a (001) film: the strain changes"], "method": "Plane-wave PAW DFT in our DFT code, with static nuclei, in a neutral periodic cell of 32 formula units, Zr30Ce2O64. Structures were searched with the learned potential PET-MAD, which also proposed the steps, and relaxed on r²SCAN+rVV10's forces at the k-point (¼, ¼, ¼). Values in r²SCAN, PBEsol and LDA are each relaxed again in that functional, on its own lattice, and HSE06's are single points on the r²SCAN+rVV10 structures. Energies, gaps and charges are taken on four k-points that include Γ, after a search for lower electronic states, which also tries spin in the main method, and in the others if the gap is narrow. A gap is between the last filled and the first empty level there, a defect's included. The smooth cutoff is centred at 570 eV, or 510 eV in HSE06. The film is a bulk cell with no surfaces, whose plane is held at this strain from the same composition's stress-free polar phase (positive is tensile). It can stretch and shear out of that plane. The polar phase's long axis is a, its polar and spacer layers alternate along b, and its polar axis is c. Space groups are those of the pure oxides. Each phase was tested for a plateau by relaxing its atoms further, towards 0.001 eV/Å, and then its cell if they moved, and any fall of over 0.5 meV per formula unit was kept. The cations are in one fixed quasi-random arrangement. Coordinations are Hoppe's effective ones, with their weighted bond lengths. The search for the tetragonal phase leans against forms in which Hf and Zr lose their eighth bond, and of two searches for a sevenfold phase, one that keeps it whole is preferred to one that half collapses. Each rival phase is clamped to the same plane, in the lowest of the orientations that fit it best. The polar phase has the film's named orientation, and is listed again in its own lowest one, which is the fair match for its rivals. Lattices are in the first one's axes. The orientations that are tried follow the pure phase's shape and symmetry, so with dopants or vacancies an untried one can lie lower. The other methods keep the main one's orientations, which needn't be their lowest, as the functionals differ in how far they favour a denser one. A phase that wasn't found may last in an orientation that fits less well. Two cells' levels are lined up by the mean electrostatic potential at their O atoms. There is no vibrational, surface or interface energy.", "known_errors": ["The checks against measurements give mean differences, for r²SCAN+rVV10 unless another method is named. Our marks were set beforehand. A value's is in brackets, and changes between compositions or stresses have to be within 50% of their size, with 80% going the right way.", "The polar phase's lattice constants, against measured ones of HfO2 with Ce, Y or Zr and of ZrO2: 0.6% off on 16 values (mark 1%). This met our marks.", "The HSE06 gap, against a film of Hf0.5Zr0.5O2: 6% too high on 1 value (mark 10%). This met our marks.", "The tetragonal phase's energy over the monoclinic's at 0 K, against the heats of that change in hot HfO2 and ZrO2: 28% too high on 2 values (mark 30%); the change is 98% off. This missed our marks.", "Whether the dopants with which one lab found a high remanent polarisation (Y, La, Sr, Ba, Nd, Sm and Er) favour polar over monoclinic HfO2, at 6.25%, more than those with a low one (Al, Ga, In, Mg, Co and Ni): 42 of 42 pairs go the right way. This met our marks. The order within either group wasn't tested.", "Which way HfO2's phases move with more Y, Sr, Ba, Mg or Ce, against experiment: 5 of 6 go the right way. This met our marks. The wrong one is Mg's.", "Other dopants weren't checked, nor the effects of vacancies or strain.", "VASP's r²SCAN+rVV10 differs by 6% on 23 energies (of 36 meV per formula unit on average).", "In undoped crystals, on 33 energies (of 47 meV per formula unit on average), the differences from the RPA are 6% for r²SCAN+rVV10, 33% for r²SCAN, 13% for PBEsol, 35% for LDA and 50% for HSE06.", "A doped cell's stress-free phases are searched twice, the second time harder. So a lower form may remain.", "Another quasi-random arrangement of the dopants changed 84 energies between phases by 24% on average, and 28 meV per formula unit at most."], "energy_over_the_polar_phase_meV_per_formula_unit": {"monoclinic (P2₁/c)": {"r²SCAN+rVV10": -12.9, "r²SCAN": -27.4, "PBEsol": -29.7, "LDA": -15.4, "HSE06": -37.7, "methods_agree_on_the_sign": "yes"}, "antipolar orthorhombic (Pbca)": {"r²SCAN+rVV10": -14.9, "r²SCAN": -11.4, "PBEsol": -11.8, "LDA": -13.2, "HSE06": -8.7, "methods_agree_on_the_sign": "yes"}, "tetragonal (P4₂/nmc)": {"r²SCAN+rVV10": 14.6, "r²SCAN": 19.5, "PBEsol": 12.4, "LDA": -4.8, "HSE06": 20.6, "methods_agree_on_the_sign": "no"}, "best-oriented polar": {"r²SCAN+rVV10": 0.0, "r²SCAN": 0.0, "PBEsol": 0.0, "LDA": 0.0, "HSE06": 0.0, "methods_agree_on_the_sign": "too close to tell"}}, "lowest_of_these": {"r²SCAN+rVV10": "antipolar or monoclinic (within 2 meV)", "r²SCAN": "monoclinic", "PBEsol": "monoclinic", "LDA": "monoclinic", "HSE06": "monoclinic"}, "changes": {"from": "ZrO2 with Ce on 6.25% of the cation sites, as a (001) film at 0% biaxial strain", "the monoclinic (P2₁/c) phase's energy over that of the polar phase in the film's named orientation, in meV per formula unit": {"r²SCAN+rVV10": 3.4, "r²SCAN": 2.4, "PBEsol": 4.1, "LDA": 5.4, "HSE06": 3.2, "methods_agree_on_the_sign": "yes"}, "the antipolar orthorhombic (Pbca) phase's energy over that of the polar phase in the film's named orientation, in meV per formula unit": {"r²SCAN+rVV10": -6.1, "r²SCAN": -6.9, "PBEsol": -5.4, "LDA": -4.6, "HSE06": -6.6, "methods_agree_on_the_sign": "yes"}, "the tetragonal (P4₂/nmc) phase's energy over that of the polar phase in the film's named orientation, in meV per formula unit": {"r²SCAN+rVV10": -7.7, "r²SCAN": -5.8, "PBEsol": -9.2, "LDA": -14.2, "HSE06": -7.2, "methods_agree_on_the_sign": "yes"}, "the best-oriented polar phase's energy over that of the polar phase in the film's named orientation, in meV per formula unit": {"r²SCAN+rVV10": 0.0, "r²SCAN": 0.0, "PBEsol": 0.0, "LDA": 0.0, "HSE06": 0.0, "methods_agree_on_the_sign": "too close to tell"}, "the polar phase's gap, in eV": {"r²SCAN+rVV10": 0.05, "r²SCAN": 0.05, "PBEsol": 0.04, "LDA": 0.04, "HSE06": 0.06, "methods_agree_on_the_sign": "yes"}, "the polar phase's last filled and first empty levels, in eV": {"HSE06": [0.01, 0.08]}}, "phases": {"polar orthorhombic (Pca2₁)": {"search": "PET-MAD relaxed 17 starts, of which 17 kept this phase, and r²SCAN+rVV10 refined 1.", "r²SCAN+rVV10": {"a_b_c_A": [5.236, 5.037, 5.145], "angles_deg": [89.7, 90.0, 90.0], "volume_per_cation_site_A3": 33.92, "by_element": {"Ce": {"coordination": 6.7, "bond_A": 2.258, "bader_charge_e": 2.41}, "Zr": {"coordination": 6.8, "bond_A": 2.141, "bader_charge_e": 2.69}, "O": {"coordination": 3.4, "bond_A": 2.145, "bader_charge_e": -1.34}}, "mean_anion_shifts_from_fluorite_A": {"tetragonal_along_a": 0.345, "polar_along_c": 0.286, "antipolar_along_c": 0.282}, "mean_stress_in_the_plane_GPa": -4.6, "rms_shift_from_the_pure_phase_A": 0.07}, "r²SCAN": {"a_b_c_A": [5.252, 5.047, 5.158], "angles_deg": [89.7, 90.0, 90.0]}, "PBEsol": {"a_b_c_A": [5.221, 5.026, 5.134], "angles_deg": [89.7, 90.0, 90.0]}, "LDA": {"a_b_c_A": [5.177, 4.993, 5.097], "angles_deg": [89.6, 90.0, 90.0]}, "gap_eV": {"r²SCAN+rVV10": 2.42, "r²SCAN": 2.38, "PBEsol": 2.13, "LDA": 2.19, "HSE06": 4.04}}, "monoclinic (P2₁/c)": {"search": "PET-MAD relaxed 20 starts, of which 20 kept this phase, and r²SCAN+rVV10 refined 4.", "r²SCAN+rVV10": {"a_b_c_A": [5.236, 5.037, 5.34], "angles_deg": [98.0, 90.0, 90.0], "volume_per_cation_site_A3": 34.86, "by_element": {"Ce": {"coordination": 6.6, "bond_A": 2.241, "bader_charge_e": 2.4}, "Zr": {"coordination": 6.7, "bond_A": 2.135, "bader_charge_e": 2.68}, "O": {"coordination": 3.4, "bond_A": 2.14, "bader_charge_e": -1.33}}, "mean_stress_in_the_plane_GPa": -5.1}, "r²SCAN": {"a_b_c_A": [5.252, 5.047, 5.38], "angles_deg": [98.2, 90.0, 90.0]}, "PBEsol": {"a_b_c_A": [5.221, 5.026, 5.353], "angles_deg": [98.5, 90.0, 90.0]}, "LDA": {"a_b_c_A": [5.177, 4.993, 5.3], "angles_deg": [98.4, 90.0, 90.0]}, "gap_eV": {"r²SCAN+rVV10": 2.63, "r²SCAN": 2.58, "PBEsol": 2.34, "LDA": 2.41, "HSE06": 4.25}, "last_filled_and_first_empty_levels'_shifts_from_the_polar_phase_eV": {"HSE06": [-0.11, 0.1]}}, "antipolar orthorhombic (Pbca)": {"search": "PET-MAD relaxed 19 starts, of which 19 kept this phase, and r²SCAN+rVV10 refined 3.", "r²SCAN+rVV10": {"a_b_c_A": [5.236, 5.037, 5.134], "angles_deg": [90.0, 90.2, 90.0], "volume_per_cation_site_A3": 33.85, "by_element": {"Ce": {"coordination": 6.8, "bond_A": 2.26, "bader_charge_e": 2.41}, "Zr": {"coordination": 6.8, "bond_A": 2.146, "bader_charge_e": 2.69}, "O": {"coordination": 3.4, "bond_A": 2.149, "bader_charge_e": -1.34}}, "mean_stress_in_the_plane_GPa": -3.1}, "r²SCAN": {"a_b_c_A": [5.252, 5.047, 5.147], "angles_deg": [90.0, 90.2, 90.0]}, "PBEsol": {"a_b_c_A": [5.221, 5.026, 5.123], "angles_deg": [90.0, 90.2, 90.0]}, "LDA": {"a_b_c_A": [5.177, 4.993, 5.086], "angles_deg": [90.0, 90.2, 90.0]}, "gap_eV": {"r²SCAN+rVV10": 2.55, "r²SCAN": 2.5, "PBEsol": 2.26, "LDA": 2.33, "HSE06": 4.17}, "last_filled_and_first_empty_levels'_shifts_from_the_polar_phase_eV": {"HSE06": [-0.12, 0.0]}}, "tetragonal (P4₂/nmc)": {"search": "PET-MAD relaxed 18 starts, of which 18 kept this phase, and r²SCAN+rVV10 refined 2.", "r²SCAN+rVV10": {"a_b_c_A": [5.236, 5.037, 5.121], "volume_per_cation_site_A3": 33.76, "by_element": {"Ce": {"coordination": 7.5, "bond_A": 2.286, "bader_charge_e": 2.42}, "Zr": {"coordination": 6.7, "bond_A": 2.153, "bader_charge_e": 2.69}, "O": {"coordination": 3.3, "bond_A": 2.16, "bader_charge_e": -1.34}}, "mean_stress_in_the_plane_GPa": -2.6, "rms_shift_from_the_pure_phase_A": 0.06, "share_of_Hf_and_Zr_with_eight_bonds_of_those_that_vacancies_allow": 1}, "r²SCAN": {"a_b_c_A": [5.252, 5.047, 5.135]}, "PBEsol": {"a_b_c_A": [5.221, 5.026, 5.107]}, "LDA": {"a_b_c_A": [5.177, 4.993, 5.064]}, "gap_eV": {"r²SCAN+rVV10": 2.81, "r²SCAN": 2.74, "PBEsol": 2.5, "LDA": 2.56, "HSE06": 4.33}, "last_filled_and_first_empty_levels'_shifts_from_the_polar_phase_eV": {"HSE06": [-0.22, 0.07]}}, "best-oriented polar": {"search": "PET-MAD relaxed 20 starts, of which 20 kept this phase, and r²SCAN+rVV10 refined 4.", "r²SCAN+rVV10": {"a_b_c_A": [5.236, 5.037, 5.145], "angles_deg": [89.7, 90.0, 90.0], "volume_per_cation_site_A3": 33.92, "by_element": {"Ce": {"coordination": 6.7, "bond_A": 2.258, "bader_charge_e": 2.41}, "Zr": {"coordination": 6.8, "bond_A": 2.141, "bader_charge_e": 2.69}, "O": {"coordination": 3.4, "bond_A": 2.145, "bader_charge_e": -1.34}}, "mean_stress_in_the_plane_GPa": -4.6}, "r²SCAN": {"a_b_c_A": [5.252, 5.047, 5.158], "angles_deg": [89.7, 90.0, 90.0]}, "PBEsol": {"a_b_c_A": [5.221, 5.026, 5.134], "angles_deg": [89.7, 90.0, 90.0]}, "LDA": {"a_b_c_A": [5.177, 4.993, 5.097], "angles_deg": [89.6, 90.0, 90.0]}, "gap_eV": {"r²SCAN+rVV10": 2.42, "r²SCAN": 2.38, "PBEsol": 2.13, "LDA": 2.19, "HSE06": 4.04}, "last_filled_and_first_empty_levels'_shifts_from_the_polar_phase_eV": {"HSE06": [0.0, 0.0]}}, "non-polar orthorhombic (Pbcn)": {"not_found": "It wasn't found without stress, so it wasn't tried as a film."}}, "r²SCAN+rVV10_structure_of_the_polar_phase": {"cell_A": [[10.471, 0.0, 0.0], [0.0, 10.074, 0.0], [-0.003, 0.058, 10.29]], "fractional_positions": {"Ce": "0.0103 0.0010 0.0064; 0.2405 0.5028 0.2554", "Zr": "0.0151 0.0100 0.4996; 0.9828 0.2431 0.2522; 0.9834 0.2420 0.7510; 0.0150 0.5103 0.9978; 0.0129 0.5100 0.5037; 0.9834 0.7385 0.2512; 0.9845 0.7392 0.7461; 0.2384 0.0100 0.2537; 0.2336 0.0101 0.7482; 0.2660 0.2382 0.9951; 0.2661 0.2395 0.5023; 0.2343 0.5084 0.7504; 0.2675 0.7394 0.9994; 0.2662 0.7458 0.5035; 0.5164 0.0079 0.9979; 0.5168 0.0106 0.4998; 0.4862 0.2394 0.2466; 0.4849 0.2413 0.7499; 0.5151 0.5083 0.9985; 0.5155 0.5109 0.4997; 0.4865 0.7455 0.2497; 0.4845 0.7419 0.7498; 0.7349 0.0103 0.2495; 0.7344 0.0090 0.7487; 0.7635 0.2449 0.9996; 0.7657 0.2425 0.4999; 0.7334 0.5097 0.2500; 0.7332 0.5087 0.7477; 0.7641 0.7374 0.9971; 0.7649 0.7433 0.4996", "O": "0.1358 0.1467 0.1290; 0.1179 0.1486 0.3768; 0.1315 0.1462 0.6251; 0.1214 0.1490 0.8714; 0.0615 0.4094 0.1780; 0.1777 0.4095 0.4472; 0.0626 0.4142 0.6877; 0.1850 0.4122 0.9343; 0.1268 0.6532 0.1217; 0.1153 0.6488 0.3807; 0.1333 0.6453 0.6261; 0.1175 0.6440 0.8733; 0.0710 0.9115 0.2012; 0.1877 0.9171 0.4398; 0.0654 0.9111 0.6819; 0.1883 0.9066 0.9261; 0.3848 0.1009 0.1240; 0.3698 0.1096 0.3756; 0.3834 0.1065 0.6243; 0.3683 0.1031 0.8733; 0.3206 0.3307 0.1708; 0.4251 0.3502 0.4193; 0.3157 0.3389 0.6813; 0.4339 0.3398 0.9274; 0.3899 0.6122 0.1222; 0.3724 0.6162 0.3813; 0.3829 0.6059 0.6271; 0.3672 0.6047 0.8751; 0.3172 0.8408 0.1808; 0.4337 0.8467 0.4285; 0.3176 0.8408 0.6814; 0.4363 0.8388 0.9300; 0.6323 0.1456 0.1248; 0.6177 0.1470 0.3755; 0.6335 0.1459 0.6254; 0.6153 0.1447 0.8753; 0.5650 0.4113 0.1783; 0.6808 0.4107 0.4305; 0.5653 0.4100 0.6779; 0.6820 0.4109 0.9278; 0.6346 0.6460 0.1259; 0.6176 0.6470 0.3756; 0.6323 0.6460 0.6252; 0.6166 0.6444 0.8747; 0.5705 0.9110 0.1791; 0.6838 0.9113 0.4277; 0.5665 0.9109 0.6789; 0.6857 0.9100 0.9289; 0.8772 0.1142 0.1311; 0.8670 0.1061 0.3770; 0.8832 0.1064 0.6253; 0.8603 0.1121 0.8723; 0.8136 0.3431 0.1812; 0.9314 0.3426 0.4296; 0.8159 0.3418 0.6781; 0.9336 0.3392 0.9325; 0.8808 0.6056 0.1245; 0.8659 0.6071 0.3749; 0.8807 0.6064 0.6244; 0.8659 0.6003 0.8732; 0.8249 0.8485 0.1697; 0.9330 0.8406 0.4316; 0.8158 0.8409 0.6780; 0.9308 0.8285 0.9217"}}, "run_times": ["one phase's search with PET-MAD, and its r²SCAN+rVV10 relaxations in our DFT code, 10 runs (96 atoms): 181 to 484 s each on 4 vCPUs (AMD EPYC).", "tighter r²SCAN+rVV10 relaxations of the phases in our DFT code, 6 runs (96 atoms): 64 to 168 s each on 8 vCPUs (AMD EPYC, Intel Xeon).", "one phase's r²SCAN+rVV10 relaxations in our DFT code as a clamped film, with starts and steps from PET-MAD, 5 runs (96 atoms): 241 to 1,484 s each on 8 vCPUs (AMD EPYC, Intel Xeon).", "r²SCAN+rVV10 single points in our DFT code, with a search for lower electronic states and Bader charges (96 atoms): 2,648 s on 8 vCPUs (Intel Xeon).", "the phases, bands and saddle relaxed again in r²SCAN, in our DFT code, with steps from PET-MAD (96 atoms): 1,717 s on 8 vCPUs (AMD EPYC).", "tighter r²SCAN relaxations of the phases in our DFT code (96 atoms): 365 s on 8 vCPUs (AMD EPYC).", "r²SCAN single points in our DFT code, with a search for lower electronic states (96 atoms): 948 s on 8 vCPUs (Intel Xeon).", "the phases, bands and saddle relaxed again in PBEsol, in our DFT code, with steps from PET-MAD (96 atoms): 1,791 s on 8 vCPUs (AMD EPYC).", "tighter PBEsol relaxations of the phases in our DFT code (96 atoms): 261 s on 8 vCPUs (AMD EPYC).", "PBEsol single points in our DFT code, with a search for lower electronic states (96 atoms): 440 s on 8 vCPUs (AMD EPYC).", "the phases, bands and saddle relaxed again in LDA, in our DFT code, with steps from PET-MAD (96 atoms): 1,865 s on 8 vCPUs (AMD EPYC).", "tighter LDA relaxations of the phases in our DFT code (96 atoms): 420 s on 8 vCPUs (Intel Xeon).", "LDA single points in our DFT code, with a search for lower electronic states (96 atoms): 483 s on 8 vCPUs (Intel Xeon).", "HSE06 single points in our DFT code, with a search for lower electronic states (96 atoms): 87 s on one H100."]}